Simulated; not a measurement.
{"series": "Responses to fields and strains: Al0.75Sc0.25N with 4 X on cation sites and 4 C on anion sites, in a cell of 48 formula units, stress-free", "what_changes": "the element X", "about": "These values are gathered from the members' own records, and the series may have further members that aren't given here. A pair of members is compared in the methods that have both. The methods disagree on it if two put it in opposite orders, each by more than any stated margin, and it's otherwise too close to tell if one is within that margin. Signs are counted likewise. A percentage is null where the mean size is within the margin. Agreement between methods doesn't show that they're right.", "quantities": [{"quantity": "the wurtzite phase's static permittivity along c", "methods_and_checks": ["DFT, for one domain at 0 K, from structures that the learned potential PET-MAD proposed. Each functional has its own relaxations. Against measurements, the static permittivity of stress-free cells in r²SCAN+rVV10 had errors of −35 to +15% (9 values) in AlN and its alloys."], "members": [{"member": "Si", "r²SCAN+rVV10": 12.9, "r²SCAN": 12.91, "PBEsol": 13.84, "LDA": 13.63, "HSE06": 12.76}, {"member": "Ti", "r²SCAN+rVV10": 14.6, "r²SCAN": 14.62, "PBEsol": 15.88, "LDA": 15.63, "HSE06": 14.44}, {"member": "Hf", "r²SCAN+rVV10": 15.58, "r²SCAN": 15.68, "PBEsol": 16.84, "LDA": 16.52, "HSE06": 15.44}], "agreement": {"margin": 0.05, "all methods": {"on_each_member's_sign": {"agree": 3, "disagree": 0}, "on_each_pair's_order": {"agree": 3, "disagree": 0}}, "r²SCAN against r²SCAN+rVV10": {"on_each_member's_sign": {"agree": 3, "disagree": 0}, "on_each_pair's_order": {"agree": 3, "disagree": 0}, "mean_difference": 0.0433, "mean_absolute_difference_as_percent_of_the_mean_size": 0.3, "mean_absolute_difference_in_changes_between_members_as_percent_of_their_mean_size": 3.4}, "PBEsol against r²SCAN+rVV10": {"on_each_member's_sign": {"agree": 3, "disagree": 0}, "on_each_pair's_order": {"agree": 3, "disagree": 0}, "mean_difference": 1.16, "mean_absolute_difference_as_percent_of_the_mean_size": 8.1, "mean_absolute_difference_in_changes_between_members_as_percent_of_their_mean_size": 12.7}, "LDA against r²SCAN+rVV10": {"on_each_member's_sign": {"agree": 3, "disagree": 0}, "on_each_pair's_order": {"agree": 3, "disagree": 0}, "mean_difference": 0.9, "mean_absolute_difference_as_percent_of_the_mean_size": 6.3, "mean_absolute_difference_in_changes_between_members_as_percent_of_their_mean_size": 11.2}, "HSE06 against r²SCAN+rVV10": {"on_each_member's_sign": {"agree": 3, "disagree": 0}, "on_each_pair's_order": {"agree": 3, "disagree": 0}, "mean_difference": -0.147, "mean_absolute_difference_as_percent_of_the_mean_size": 1.0, "mean_absolute_difference_in_changes_between_members_as_percent_of_their_mean_size": 0.7}}}, {"quantity": "the wurtzite phase's e33, in C/m²", "methods_and_checks": ["DFT, for one domain at 0 K, from structures that the learned potential PET-MAD proposed. Each functional has its own relaxations. Against measurements, the constants e of stress-free cells in r²SCAN+rVV10 had errors of −13 to +24% (14 values) in AlN and its alloys."], "members": [{"member": "Si", "r²SCAN+rVV10": 2.42, "r²SCAN": 2.34, "PBEsol": 2.56, "LDA": 2.69, "HSE06": 2.45}, {"member": "Ti", "r²SCAN+rVV10": 2.59, "r²SCAN": 2.51, "PBEsol": 2.81, "LDA": 2.94, "HSE06": 2.61}, {"member": "Hf", "r²SCAN+rVV10": 2.57, "r²SCAN": 2.5, "PBEsol": 2.79, "LDA": 2.9, "HSE06": 2.6}], "agreement": {"margin": 0.015, "all methods": {"on_each_member's_sign": {"agree": 3, "disagree": 0}, "on_each_pair's_order": {"agree": 2, "disagree": 0, "too_close_to_tell": 1}}, "r²SCAN against r²SCAN+rVV10": {"on_each_member's_sign": {"agree": 3, "disagree": 0}, "on_each_pair's_order": {"agree": 2, "disagree": 0, "too_close_to_tell": 1}, "mean_difference": -0.0767, "mean_absolute_difference_as_percent_of_the_mean_size": 3.0, "mean_absolute_difference_in_changes_between_members_as_percent_of_their_mean_size": 5.9}, "PBEsol against r²SCAN+rVV10": {"on_each_member's_sign": {"agree": 3, "disagree": 0}, "on_each_pair's_order": {"agree": 3, "disagree": 0}, "mean_difference": 0.193, "mean_absolute_difference_as_percent_of_the_mean_size": 7.7, "mean_absolute_difference_in_changes_between_members_as_percent_of_their_mean_size": 47.1}, "LDA against r²SCAN+rVV10": {"on_each_member's_sign": {"agree": 3, "disagree": 0}, "on_each_pair's_order": {"agree": 3, "disagree": 0}, "mean_difference": 0.317, "mean_absolute_difference_as_percent_of_the_mean_size": 12.5, "mean_absolute_difference_in_changes_between_members_as_percent_of_their_mean_size": 47.1}, "HSE06 against r²SCAN+rVV10": {"on_each_member's_sign": {"agree": 3, "disagree": 0}, "on_each_pair's_order": {"agree": 2, "disagree": 0, "too_close_to_tell": 1}, "mean_difference": 0.0267, "mean_absolute_difference_as_percent_of_the_mean_size": 1.1, "mean_absolute_difference_in_changes_between_members_as_percent_of_their_mean_size": 5.9}}}, {"quantity": "the wurtzite phase's d33 with its plane clamped, in pm/V", "methods_and_checks": ["DFT, for one domain at 0 K, from structures that the learned potential PET-MAD proposed. Each functional has its own relaxations. Against measurements, the constants d of stress-free cells in r²SCAN+rVV10 had errors of −22 to +28% (9 values) in AlN and its alloys."], "members": [{"member": "Si", "r²SCAN+rVV10": 9.91, "r²SCAN": 9.51, "PBEsol": 11.64, "LDA": 11.9, "HSE06": 10.11}, {"member": "Ti", "r²SCAN+rVV10": 11.81, "r²SCAN": 11.32, "PBEsol": 14.55, "LDA": 14.87, "HSE06": 11.93}, {"member": "Hf", "r²SCAN+rVV10": 11.28, "r²SCAN": 10.87, "PBEsol": 13.82, "LDA": 13.92, "HSE06": 11.54}], "agreement": {"margin": 0.05, "all methods": {"on_each_member's_sign": {"agree": 3, "disagree": 0}, "on_each_pair's_order": {"agree": 3, "disagree": 0}}, "r²SCAN against r²SCAN+rVV10": {"on_each_member's_sign": {"agree": 3, "disagree": 0}, "on_each_pair's_order": {"agree": 3, "disagree": 0}, "mean_difference": -0.433, "mean_absolute_difference_as_percent_of_the_mean_size": 3.9, "mean_absolute_difference_in_changes_between_members_as_percent_of_their_mean_size": 4.7}, "PBEsol against r²SCAN+rVV10": {"on_each_member's_sign": {"agree": 3, "disagree": 0}, "on_each_pair's_order": {"agree": 3, "disagree": 0}, "mean_difference": 2.34, "mean_absolute_difference_as_percent_of_the_mean_size": 21.2, "mean_absolute_difference_in_changes_between_members_as_percent_of_their_mean_size": 53.2}, "LDA against r²SCAN+rVV10": {"on_each_member's_sign": {"agree": 3, "disagree": 0}, "on_each_pair's_order": {"agree": 3, "disagree": 0}, "mean_difference": 2.56, "mean_absolute_difference_as_percent_of_the_mean_size": 23.3, "mean_absolute_difference_in_changes_between_members_as_percent_of_their_mean_size": 56.3}, "HSE06 against r²SCAN+rVV10": {"on_each_member's_sign": {"agree": 3, "disagree": 0}, "on_each_pair's_order": {"agree": 3, "disagree": 0}, "mean_difference": 0.193, "mean_absolute_difference_as_percent_of_the_mean_size": 1.8, "mean_absolute_difference_in_changes_between_members_as_percent_of_their_mean_size": 7.4}}}, {"quantity": "the wurtzite phase's thickness coupling kt², in %", "methods_and_checks": ["DFT, for one domain at 0 K, from structures that the learned potential PET-MAD proposed. Each functional has its own relaxations. Against measurements, the coupling of stress-free cells in r²SCAN+rVV10 had errors of −4 to +94% (7 values) in AlN and its alloys."], "members": [{"member": "Si", "r²SCAN+rVV10": 17.4, "r²SCAN": 16.3, "PBEsol": 19.6, "LDA": 21.0, "HSE06": 18.0}, {"member": "Ti", "r²SCAN+rVV10": 19.2, "r²SCAN": 18.0, "PBEsol": 22.5, "LDA": 24.0, "HSE06": 19.6}, {"member": "Hf", "r²SCAN+rVV10": 17.4, "r²SCAN": 16.3, "PBEsol": 20.5, "LDA": 21.6, "HSE06": 18.0}], "agreement": {"margin": 0.15, "all methods": {"on_each_member's_sign": {"agree": 3, "disagree": 0}, "on_each_pair's_order": {"agree": 2, "disagree": 0, "too_close_to_tell": 1}}, "r²SCAN against r²SCAN+rVV10": {"on_each_member's_sign": {"agree": 3, "disagree": 0}, "on_each_pair's_order": {"agree": 2, "disagree": 0, "too_close_to_tell": 1}, "mean_difference": -1.13, "mean_absolute_difference_as_percent_of_the_mean_size": 6.3, "mean_absolute_difference_in_changes_between_members_as_percent_of_their_mean_size": 5.6}, "PBEsol against r²SCAN+rVV10": {"on_each_member's_sign": {"agree": 3, "disagree": 0}, "on_each_pair's_order": {"agree": 2, "disagree": 0, "too_close_to_tell": 1}, "mean_difference": 2.87, "mean_absolute_difference_as_percent_of_the_mean_size": 15.9, "mean_absolute_difference_in_changes_between_members_as_percent_of_their_mean_size": 61.1}, "LDA against r²SCAN+rVV10": {"on_each_member's_sign": {"agree": 3, "disagree": 0}, "on_each_pair's_order": {"agree": 2, "disagree": 0, "too_close_to_tell": 1}, "mean_difference": 4.2, "mean_absolute_difference_as_percent_of_the_mean_size": 23.3, "mean_absolute_difference_in_changes_between_members_as_percent_of_their_mean_size": 66.7}, "HSE06 against r²SCAN+rVV10": {"on_each_member's_sign": {"agree": 3, "disagree": 0}, "on_each_pair's_order": {"agree": 2, "disagree": 0, "too_close_to_tell": 1}, "mean_difference": 0.533, "mean_absolute_difference_as_percent_of_the_mean_size": 3.0, "mean_absolute_difference_in_changes_between_members_as_percent_of_their_mean_size": 11.1}}}, {"quantity": "the wurtzite phase's C33, in GPa", "methods_and_checks": ["DFT, for one domain at 0 K, from structures that the learned potential PET-MAD proposed. Each functional has its own relaxations. Against measurements, the stiffness of stress-free cells in r²SCAN+rVV10 had errors of −16 to +14% (19 values) in AlN and its alloys."], "members": [{"member": "Si", "r²SCAN+rVV10": 244.0, "r²SCAN": 246.0, "PBEsol": 220.0, "LDA": 226.0, "HSE06": 242.0}, {"member": "Ti", "r²SCAN+rVV10": 220.0, "r²SCAN": 222.0, "PBEsol": 193.0, "LDA": 198.0, "HSE06": 218.0}, {"member": "Hf", "r²SCAN+rVV10": 228.0, "r²SCAN": 230.0, "PBEsol": 202.0, "LDA": 209.0, "HSE06": 225.0}], "agreement": {"margin": 1.5, "all methods": {"on_each_member's_sign": {"agree": 3, "disagree": 0}, "on_each_pair's_order": {"agree": 3, "disagree": 0}}, "r²SCAN against r²SCAN+rVV10": {"on_each_member's_sign": {"agree": 3, "disagree": 0}, "on_each_pair's_order": {"agree": 3, "disagree": 0}, "mean_difference": 2.0, "mean_absolute_difference_as_percent_of_the_mean_size": 0.9, "mean_absolute_difference_in_changes_between_members_as_percent_of_their_mean_size": 0.0}, "PBEsol against r²SCAN+rVV10": {"on_each_member's_sign": {"agree": 3, "disagree": 0}, "on_each_pair's_order": {"agree": 3, "disagree": 0}, "mean_difference": -25.7, "mean_absolute_difference_as_percent_of_the_mean_size": 11.1, "mean_absolute_difference_in_changes_between_members_as_percent_of_their_mean_size": 12.5}, "LDA against r²SCAN+rVV10": {"on_each_member's_sign": {"agree": 3, "disagree": 0}, "on_each_pair's_order": {"agree": 3, "disagree": 0}, "mean_difference": -19.7, "mean_absolute_difference_as_percent_of_the_mean_size": 8.5, "mean_absolute_difference_in_changes_between_members_as_percent_of_their_mean_size": 16.7}, "HSE06 against r²SCAN+rVV10": {"on_each_member's_sign": {"agree": 3, "disagree": 0}, "on_each_pair's_order": {"agree": 3, "disagree": 0}, "mean_difference": -2.33, "mean_absolute_difference_as_percent_of_the_mean_size": 1.0, "mean_absolute_difference_in_changes_between_members_as_percent_of_their_mean_size": 4.2}}}]}